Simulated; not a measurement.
{"formula": "SrCa6Mg5", "space_group": "Cmmm", "property": "plasma frequency and Fermi velocity", "method": {"name": "r²SCAN", "program": "The DFT code and BoltzTraP2 26.3.1", "known_error": "In our tests on 28 metals, its plasma frequencies missed the measured ones by 13% in the median and were mostly too high, most of all in the magnets Fe and FeSn, at 1.7 and 2.6 times the measured."}, "notes": ["BoltzTraP2 interpolated the bands from 4450 irreducible k-points. The sums over the Fermi surface are at 300 K, without spin–orbit coupling. The plasma frequency is Drude's, unscreened. All electrons are taken to have one mean free path λ, which isn't calculated. Correlations that make electrons heavier are left out."], "values": {"plasma_frequency_eV": 3.18, "rms_fermi_velocity_1e5_m_per_s": 4.07, "resistivity_times_mean_free_path_1e-16_ohm_m2": 21.7, "lowest_plasma_frequency_eV": 2.84, "highest_plasma_frequency_eV": 3.74, "resistivity_times_mean_free_path_along_best_axis_1e-16_ohm_m2": 17.3, "resistivity_times_mean_free_path_along_worst_axis_1e-16_ohm_m2": 26.2}, "structure": {"cell": {"a": 5.681, "b": 16.933, "c": 8.453}, "sites": [["Sr", "2a", 0, 0, 0], ["Ca", "4l", 0, 0.5, 0.275], ["Ca", "8n", 0, 0.1742, 0.2658], ["Mg", "2d", 0, 0, 0.5], ["Mg", "4i", 0, 0.3364, 0], ["Mg", "4j", 0, 0.3361, 0.5]], "relaxed_in": "r²SCAN", "starting_structure": "a calculated one from the Alexandria database"}, "ground_state": {"method": "r²SCAN", "program": "dft", "energy_above_hull_meV_per_atom": 56, "magnetic_order": "none"}, "notes_on_the_results": {"notes": ["The plasma frequency is 3.74 eV along c, 2.89 along a and 2.84 along b, with a root mean square of 3.18. On their own k-mesh, these sums have 0.80 states per eV and atom at the Fermi level.", "The resistivity times λ is 17.3 × 10⁻¹⁶ Ω m² along c, 23.7 along a and 26.2 along b, with a harmonic mean of 21.7."]}, "run_times": {"this_property": ["r²SCAN single point with band energies, 13 runs (12 atoms, 120 k-points): from 7 s (bands at 45 k-points) to 54 s (bands at 1,632 k-points) on 16 vCPUs, summing to 5.5 min.", "BoltzTraP2, band interpolation and Boltzmann transport, 5 runs (12 atoms): from 3 s (10 bands, 45 irreducible k-points) to 14 s (10 bands, 1,632 irreducible k-points) on 4 vCPUs (Intel Xeon), summing to 29 s.", "BoltzTraP2, band interpolation and Boltzmann transport (12 atoms, 10 bands, 4,450 irreducible k-points): 97 s on 32 vCPUs (AMD EPYC).", "Together these used 2.4 vCPU-hours."]}}